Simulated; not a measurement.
{"step": "Rh(C2H4)(Cp)* → Rh(C2H4)* + (Cp)*", "abbreviations": {"Cp": "cyclopentadienyl, C5H5"}, "face": "Rh(100)", "about": "Part of a network of reactions for the thermal atomic layer deposition of Rh on itself. The slab was cut from the crystal at rev-vdW-DF2's lattice (a = 3.811 Å), and is 7.6 Å thick, with its lowest 60% of atoms held. In rev-vdW-DF2 its surface energy is 14% above that of the lowest face that was tried, (111). In rev-vdW-DF2's tests of this slab with Cl, CO and an adatom, a finer k-mesh than the energies' moved an energy of adsorption by up to 0.01 eV (0.6%), a wider cell (where the site was the same) by 0.007 eV (0.4%), and more held layers by 0.02 eV (1.1%), where the percentages are of those energies' mean size.", "method": "Plane-wave PAW DFT in our DFT code. rev-vdW-DF2 made the structures and vibrations, from starts that learned potentials proposed, and r²SCAN+rVV10, optB88-vdW and RPBE are single points on those structures. optB88-vdW is close kin to rev-vdW-DF2, so their agreement shows little, and RPBE has no dispersion, so it binds large fragments too weakly. A star marks what is adsorbed. Each fragment is alone in its cell on a clean face, where a film that grows is crowded and rough. Energies are electronic, with no zero-point energy unless they say so. The slab is Rh80, with its lowest 48 atoms held, in a cell of 1.16 nm² by 25 Å, with a dipole correction. Its k-mesh is 2×2 shifted for structures and 3×3 for energies, which are extrapolated from a Gaussian smearing of 0.2 eV. Each energy had a search for lower electronic states. rev-vdW-DF2's also tested for a magnet, and the other methods have spin only where it found one. Wavenumbers are with the slab held still, so by the reduced mass the stretch of a bond to one of its atoms is too low, by up to about half where that atom is much the lighter. Reactants and products are each at their lowest found, and apart, from runs that aren't among those timed here. Atoms count as bonded within 1.22 times the sum of their covalent radii plus 0.1 Å, and hollows of different stacking aren't told apart.", "search": "The learned potential PET-MAD began 32 scans, and refined the lowest, which it also tried at 24 other places. Another learned potential climbed from 32 copies of the lowest tops. A second search began from a low pose of Rh(C2H4)(Cp)* that DFT had relaxed. DFT tried 2 of the lowest paths, and a lower one may exist. Moves between sites and conformers are taken to be faster than the step. One calculator jumped between all these structures, which is the likely cause of any warning on its trajectory's energy.", "known_errors": ["Against 15 barriers of small molecules on Ru, Rh, Ir and NiAl, derived from measurements (three are those of functionals that match molecular beams, one of them RPBE), the mean absolute error was 0.41 eV (46% of the mean size) in rev-vdW-DF2, 0.50 (55%) in r²SCAN+rVV10, 0.35 (39%) in optB88-vdW and 0.16 (18%) in RPBE. On average rev-vdW-DF2 put the 7 from the gas 0.56 eV (77%) too low, the 5 splittings on the surface 0.29 eV (31%) too low and the 3 recombinations 0.28 eV (22%) too high. In rev-vdW-DF2, 29 differences between them of over 0.2 eV (0.87 on average) were 58% off, and 86% had the right sign. So rev-vdW-DF2 missed our pass mark (0.2 eV and 25%, with differences under 50% off and 85% right in sign). RPBE met it. Trends between faces are barely tested. No measured case had a halogen, a precursor or a large ligand, or was on Mo or a silicide.", "In all 26 whole reactions that were checked against tabulated enthalpies (of metal halides, carbonyls and RuO₄), all four methods put the way from the gaseous precursor to the film too far uphill, by a mean 1.6 to 1.9 eV a molecule (47% to 57% of the mean size). Their spread doesn't show this error, and how it's shared among the steps is unknown.", "A random 162 steps were searched again on PET-MAD alone, about three times as hard and from another seed. In rev-vdW-DF2 its top was over 0.1 eV lower (about 14% of a typical barrier) in 24, and that much higher in 11. Only 10 of the lower ones were converged saddles that lead to the products, and those were at most 0.5 eV lower.", "As a test of the program alone, VASP made r²SCAN+rVV10 single points on the same structures for 1099 steps of smaller fragments without spin. Its barriers differed from our DFT code's by a mean 0.004 eV (0.6% of their mean size), and by at most 0.03."], "outcome": "The top is a saddle that was converged on DFT's forces, with a negative curvature along its mode. DFT relaxations from its two sides gave the structures before and after it. Those could stop at 0.05 eV/Å, so either may be a shelf and no true minimum.", "top_above_the_reactants_eV": {"rev-vdW-DF2": 0.75, "r²SCAN+rVV10": 0.83, "optB88-vdW": 0.67, "RPBE": 0.45, "range": "0.38 eV, 56% of their mean size (0.16 eV without RPBE)"}, "reaction_energy_eV": {"rev-vdW-DF2": -0.3, "r²SCAN+rVV10": -0.2, "optB88-vdW": -0.39, "RPBE": -0.73, "range": "0.53 eV, 131% of their mean size (0.19 eV without RPBE)", "signs": "agree"}, "rates": {"about": "By transition-state theory, at kT/h over the highest in free energy of the top and the two sides, with no tunnelling, diffusion or count of equivalent paths. Where two fragments meet, a constant is per site, and is to be multiplied by both coverages. The adsorbate's atoms vibrate harmonically on a rigid slab, with imaginary modes and those under 50 cm⁻¹ raised to that, which understates the entropy of what is loosely bound.", "°C": [200, 300, 400], "forward": {"rev-vdW-DF2_zero_point_change_to_the_top_eV": 0.04, "rev-vdW-DF2_prefactor_over_the_top_at_300_°C_per_s": "2.2e+13", "log10_rate_constant_per_s": {"rev-vdW-DF2": [4.8, 6.4, 7.4], "r²SCAN+rVV10": [3.9, 5.6, 6.8], "optB88-vdW": [5.7, 7.1, 8.1], "RPBE": [8.0, 9.0, 9.7], "range": [4.1, 3.4, 2.9], "range_without_RPBE": [1.8, 1.5, 1.3]}}, "backward": {"rev-vdW-DF2_zero_point_change_to_the_top_eV": -0.04, "rev-vdW-DF2_prefactor_over_the_top_at_300_°C_per_s": "2.6e+12", "log10_rate_constant_per_s": {"rev-vdW-DF2": [1.7, 3.6, 4.9], "r²SCAN+rVV10": [1.8, 3.7, 5.0], "optB88-vdW": [1.7, 3.6, 4.9], "RPBE": [0.3, 2.4, 3.9], "range": [1.5, 1.3, 1.1], "range_without_RPBE": [0.1, 0.1, 0.1]}}}, "in_rev-vdW-DF2": {"apart": {"Rh(C2H4)(Cp)*": "Rh to 4 Rh; C to 1 Rh (×7)", "Rh(C2H4)*": "Rh to 4 Rh", "(Cp)*": "C to 1 Rh (×5)"}, "along_the_path": {"before": {"eV_against_the_top_on_the_structures_mesh": -0.37, "parting_Rh1–C8_Å": 2.35, "bonded": "Rh to 4 Rh; C to 1 Rh (×5)"}, "top": {"eV_against_the_top_on_the_structures_mesh": 0.0, "parting_Rh1–C8_Å": 3.06, "bonded": "Rh to 4 Rh; C to 2 Rh; C to 1 Rh (×4)"}, "after": {"eV_against_the_top_on_the_structures_mesh": -0.9, "parting_Rh1–C8_Å": 3.97, "bonded": "Rh to 4 Rh; C to 1 Rh (×5)"}}, "at_the_top": {"bonds_to_the_slab_Å": {"Rh1–Rh(s)": [2.55, 2.56, 2.58, 2.62], "C8–Rh(s)": [2.48, 2.49], "C10–Rh(s)": [2.09], "C12–Rh(s)": [2.31], "C14–Rh(s)": [2.17], "C16–Rh(s)": [2.18]}, "own_bonds_Å": {"Rh1–C2": 2.17, "Rh1–C5": 2.11, "C2–C5": 1.41, "C8–C10": 1.46, "C10–C12": 1.45, "C12–C14": 1.48, "C8–C16": 1.49, "C14–C16": 1.45}, "bader_charge_e": -0.22, "bader_charges_e": {"Rh1": 0.11, "C2": -0.1, "C5": -0.12, "C8": -0.12, "C10": -0.09, "C12": -0.13, "C14": -0.1, "C16": -0.09}, "work_function_eV": {"clean": 5.37, "with_it": 4.33}, "d_band_centre_of_the_bonded_atoms_when_clean_eV": -1.69, "largest_move_of_a_slab_atom_Å": 0.14, "wavenumbers_cm-1": "91i 41 55 83 117 129 133 143 149 243 274 366 395 419 534 552 574 649 697 736 750 771 782 849 859 862 888 905 909 924 970 1004 1014 1178 1198 1203 1241 1260 1315 1318 1401 1474 2919 2971 2997 3029 3054 3073 3073 3079 3110", "structure_Å": "Rh1 0.00 0.00 1.76; C2 -1.62 0.70 3.03; H3 -2.50 0.07 2.87; H4 -1.79 1.77 2.88; C5 -0.53 0.24 3.78; H6 0.17 0.95 4.24; H7 -0.56 -0.75 4.24; C8 2.93 -0.82 2.07; H9 2.01 -1.09 2.62; C10 4.09 -1.70 2.12; H11 4.06 -2.73 2.49; C12 5.28 -0.90 1.97; H13 6.26 -1.26 2.31; C14 4.89 0.52 2.04; H15 5.53 1.27 2.51; C16 3.44 0.57 2.09; H17 2.88 1.37 2.58; Rh(s) -1.25 -1.44 0.05; Rh(s) -1.30 1.34 0.02; Rh(s) 1.49 -1.42 0.13; Rh(s) 1.42 1.31 0.05; Rh(s) 4.17 -1.51 0.04; Rh(s) 4.14 1.27 0.14"}}, "doubts": ["Some of these results are doubtful; see the notes after them."], "notes_on_the_results": {"doubts": ["Rh(C2H4)(Cp)* is 0.37 eV higher in rev-vdW-DF2 in the lowest pose found with no bond past the usual limit.", "Rh(C2H4)(Cp)* has a pose 0.18 eV lower in rev-vdW-DF2 that counts as broken, though its Rh–C distance is only 2.74 Å, so its energy depends on where a bond is taken to end."]}, "run_times": ["a search for a fragment's poses with the learned potential PET-MAD (97 atoms): 1,000 s on 16 vCPUs (Intel Xeon).", "a search for a step's saddles with the learned potential PET-MAD, 2 runs (97 atoms): 2,063 to 2,140 s each on 16 vCPUs (AMD EPYC, Intel Xeon).", "rev-vdW-DF2 search for a saddle and its ends in our DFT code, with the learned potential PET-MAD choosing the steps, 3 runs (97 atoms): 240 to 5,153 s each on 16 vCPUs (AMD EPYC, Intel Xeon).", "rev-vdW-DF2 relaxation of a slab in our DFT code (80 atoms): 67 s on 16 vCPUs (Intel Xeon).", "rev-vdW-DF2 single point on a slab in our DFT code, with a search for lower electronic states, 3 runs (80 to 97 atoms): 36 to 509 s each on 16 vCPUs (AMD EPYC).", "r²SCAN+rVV10 single point on a slab in our DFT code, with a search for lower electronic states, 2 runs (80 to 97 atoms): 157 to 257 s each on 16 vCPUs (AMD EPYC).", "optB88-vdW single point on a slab in our DFT code, with a search for lower electronic states, 2 runs (80 to 97 atoms): 125 to 129 s each on 16 vCPUs (Intel Xeon).", "RPBE single point on a slab in our DFT code, with a search for lower electronic states, 2 runs (80 to 97 atoms): 51 to 153 s each on 16 vCPUs (AMD EPYC, Intel Xeon).", "searches for saddles and their ends with a learned potential, and not DFT (97 atoms): 28 s on one shared H100.", "rev-vdW-DF2 force constants of an adsorbate by finite differences in our DFT code, 3 runs (97 atoms): 573 to 998 s each on 16 vCPUs (AMD EPYC)."]}